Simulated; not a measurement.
{"material": "amorphous Y₀.₉Ta₀.₁O₁.₆ on monolayer MoSe₂", "family": "amorphous insulators on monolayer channels", "design": {"channel": "MoSe2", "host": "Y", "guest": "Ta", "share": 0.1, "nitrogen": 0}, "what": "one periodic stack of amorphous Y₀.₉Ta₀.₁O₁.₆ and monolayer MoSe₂, with two interfaces", "formula": "Mo12Ta4Y40H8O74Se24", "method": "A stack is periodic, with one perfect trigonal prismatic sheet of 12 formula units between the two faces of a film of the insulator. The film was melted and quenched alone by the learned potential PET-MAD, with every mass set to 25 u, and four hydrogens on each face, which extra anions balance (two H₂O in an oxide). Restraints kept it within 21 Å, the anions apart, and each hydrogen on an anion near its face. That potential, with D3's dispersion, laid the sheet on the film and set the stack's height. Then r²SCAN+rVV10 relaxed its atoms for up to about eight steps at Γ, and r²SCAN at one other k-point lined up the sheet and the film's middle by the potentials at their atoms. The insulator's edges are medians over 6 cells of the glass alone, which PET-MAD quenched and r²SCAN relaxed. They are from PBE0 with 1/ε∞ of exact exchange, in one snapshot of PET-MAD's zero-point and 300 K vibrations. The sheet is cut from the 2H crystal, as r²SCAN+rVV10 relaxes that. Its edges are the free sheet's in HSE06, each moved as spin–orbit coupling moves r²SCAN's. The code is our DFT code, but for the crystal, the spin–orbit shifts and the glass's ε∞, which are VASP's.", "check_against_measurements": {"summary": "This method failed its check, against 20 barriers for holes by photoemission on MoS₂ and WS₂ of one or more layers. A change of insulator was 1.31 eV off (root mean square), where 0.5 was allowed and predicting no change gives 1.28. The values were 1.0 eV off, and the worst, one each of TiO₂ and ZnO, 2.5 eV. Three changes of channel on silica were 0.95 eV off, against 0.57. Six conduction edges by internal photoemission were from 0.4 eV too low to 1.4 eV too high. These figures are from before hydrogen was tethered to the anions in the melt. The channel's gap, which the barrier for electrons subtracts, is unchecked, as are the density, the permittivity and the bonds.", "properties": {}}, "caveats": ["The barriers rest on the dipoles of the film's faces, which the potential and the assumed amount of hydrogen set, and the standard errors leave that out. The potential feels no long-range field, and nothing keeps a film unpolarised. So a stack's barriers are for the film's middle, between faces whose own can differ by 2 eV. An insulator that is grown on a sheet may meet it quite differently, and its screening of the sheet's gap isn't included.", "A stack has a gap if r²SCAN gives it over 0.3 eV at its one k-point. The others are averaged in, and the mean is unsound if they are the majority.", "By our own rule, a cell is partly crystallised if its cations' strongest Bragg peak is over half a perfect crystal's. Glassy ones have 0.15 to 0.4 of it, and some lie between.", "The hybrid's gaps of these glasses can miss those of real films by about 2 eV either way. Silica's is 9.9 eV against a measured 8.9 (Afanas'ev and Stesmans, 2000).", "The quick quench leaves defects in some films, such as molecules of water, or silicon with under four anions."], "this_stack": {"electron_barrier_ev": 2.562, "hole_barrier_ev": 1.369, "r2scan_gap_at_one_k_point_ev": 1.548}, "mean_of_all_stacks": {"electron_barrier_ev": 2.909, "hole_barrier_ev": 1.024, "percent_with_a_gap": 100.0}, "partly_crystallised": false, "strongest_bragg_peak_of_the_cations": 0.234, "closest_pair_across_without_hydrogen": {"atoms": "Se–O", "angstrom": 2.74}, "hydrogens_on_no_anion": 0, "oxygens_with_two_or_more_hydrogens": 0, "quench_ps": 14.1, "structure_from_learned_potential": {"lattice_angstrom": [[11.46, 0.0, 0.0], [-5.73, 9.924, 0.0], [0.0, 0.0, 24.321]], "sites_fractional": [["Mo", 0.1635, 0.7002, 0.0617], ["Se", 0.8296, 0.365, 0.995], ["Se", 0.8333, 0.3677, 0.1323], ["Mo", 0.3312, 0.0334, 0.0641], ["Se", 0.995, 0.6989, 0.9948], ["Se", 0.9985, 0.6987, 0.1312], ["Mo", 0.1647, 0.1975, 0.0644], ["Se", 0.8299, 0.8655, 0.9967], ["Se", 0.8304, 0.8636, 0.1327], ["Mo", 0.3313, 0.5333, 0.0638], ["Se", 0.9964, 0.1974, 0.9967], ["Se", 0.0003, 0.2051, 0.1302], ["Mo", 0.4985, 0.8659, 0.0646], ["Se", 0.1659, 0.5329, 0.9937], ["Se", 0.1644, 0.5361, 0.13], ["Mo", 0.4998, 0.3657, 0.0648], ["Se", 0.1631, 0.0317, 0.9962], ["Se", 0.1635, 0.0314, 0.1326], ["Mo", 0.6638, 0.6985, 0.0647], ["Se", 0.3305, 0.3619, 0.9978], ["Se", 0.3321, 0.3667, 0.1316], ["Mo", 0.8299, 0.0307, 0.0652], ["Se", 0.4992, 0.7009, 0.9966], ["Se", 0.4954, 0.6973, 0.1327], ["Mo", 0.666, 0.1993, 0.065], ["Se", 0.334, 0.869, 0.9953], ["Se", 0.3285, 0.8644, 0.1306], ["Mo", 0.8309, 0.5323, 0.0637], ["Se", 0.501, 0.2007, 0.9973], ["Se", 0.4979, 0.1984, 0.1328], ["Mo", 0.9965, 0.8648, 0.0641], ["Se", 0.6638, 0.5324, 0.9961], ["Se", 0.6654, 0.5325, 0.1326], ["Mo", 0.9982, 0.3694, 0.0626], ["Se", 0.6656, 0.0325, 0.9969], ["Se", 0.6638, 0.0317, 0.1336], ["O", 0.5866, 0.5266, 0.323], ["O", 0.6399, 0.2426, 0.2794], ["Y", 0.0151, 0.2338, 0.643], ["O", 0.3215, 0.1999, 0.2591], ["O", 0.2481, 0.4602, 0.4611], ["Y", 0.5737, 0.8042, 0.5011], ["O", 0.3079, 0.7611, 0.7077], ["Y", 0.5658, 0.5872, 0.607], ["Y", 0.8562, 0.335, 0.3012], ["O", 0.6358, 0.277, 0.7303], ["O", 0.1333, 0.2071, 0.7188], ["Y", 0.2532, 0.065, 0.3366], ["Y", 0.1959, 0.5592, 0.2813], ["O", 0.4302, 0.647, 0.562], ["Y", 0.399, 0.8001, 0.6241], ["O", 0.7146, 0.7267, 0.5332], ["Y", 0.5506, 0.0311, 0.2985], ["O", 0.0004, 0.0417, 0.8165], ["O", 0.5146, 0.9785, 0.7927], ["O", 0.7531, 0.7539, 0.6541], ["O", 0.9503, 0.5871, 0.7265], ["O", 0.6931, 0.8716, 0.7544], ["O", 0.9622, 0.838, 0.7171], ["Y", 0.9937, 0.2191, 0.7825], ["O", 0.7272, 0.7202, 0.8594], ["O", 0.1455, 0.2762, 0.5631], ["Y", 0.3918, 0.9836, 0.4539], ["Y", 0.312, 0.412, 0.721], ["Y", 0.8986, 0.855, 0.5855], ["O", 0.5723, 0.6528, 0.4289], ["O", 0.9126, 0.8124, 0.3578], ["O", 0.8869, 0.2501, 0.5691], ["O", 0.6447, 0.8111, 0.3173], ["O", 0.5099, 0.8776, 0.4247], ["O", 0.2039, 0.4483, 0.6502], ["Y", 0.3546, 0.338, 0.4602], ["O", 0.8493, 0.0903, 0.7056], ["O", 0.7206, 0.4957, 0.6445], ["O", 0.9396, 0.3789, 0.664], ["O", 0.2291, 0.0058, 0.779], ["O", 0.7903, 0.9742, 0.604], ["O", 0.9492, 0.6948, 0.6127], ["Ta", 0.849, 0.6521, 0.6898], ["O", 0.1016, 0.5942, 0.3837], ["O", 0.363, 0.6012, 0.3445], ["Y", 0.8655, 0.96, 0.3225], ["O", 0.6277, 0.2527, 0.5852], ["O", 0.7358, 0.6076, 0.7542], ["Y", 0.2114, 0.4991, 0.56], ["O", 0.7508, 0.1003, 0.3298], ["O", 0.3731, 0.82, 0.2649], ["O", 0.6791, 0.4219, 0.8496], ["Y", 0.7925, 0.4227, 0.7855], ["O", 0.26, 0.7762, 0.4821], ["Y", 0.8615, 0.4302, 0.5946], ["O", 0.1302, 0.296, 0.8639], ["O", 0.3764, 0.3228, 0.789], ["O", 0.1433, 0.4413, 0.7672], ["Y", 0.9873, 0.6739, 0.3372], ["O", 0.1382, 0.1599, 0.466], ["Y", 0.214, 0.1227, 0.5653], ["Y", 0.5648, 0.5074, 0.8238], ["Y", 0.0948, 0.7282, 0.5375], ["Y", 0.4623, 0.7752, 0.7612], ["O", 0.5287, 0.4286, 0.5359], ["O", 0.5311, 0.7416, 0.6675], ["O", 0.4311, 0.518, 0.8887], ["O", 0.7687, 0.4402, 0.5084], ["Y", 0.1222, 0.5628, 0.6955], ["Y", 0.3271, 0.9231, 0.8255], ["Y", 0.2646, 0.5251, 0.8437], ["O", 0.5706, 0.3747, 0.4381], ["O", 0.048, 0.0429, 0.6239], ["O", 0.4625, 0.0927, 0.3626], ["O", 0.3287, 0.0727, 0.8848], ["O", 0.4245, 0.579, 0.7824], ["O", 0.9344, 0.6845, 0.4588], ["O", 0.0624, 0.3404, 0.3126], ["Y", 0.287, 0.6502, 0.4237], ["O", 0.6007, 0.9922, 0.6617], ["O", 0.6179, 0.1622, 0.4753], ["O", 0.4916, 0.9176, 0.5477], ["O", 0.1899, 0.6662, 0.604], ["Y", 0.7248, 0.0773, 0.4195], ["Y", 0.1437, 0.2431, 0.2496], ["O", 0.3329, 0.2819, 0.3768], ["Y", 0.7156, 0.5903, 0.472], ["Y", 0.8498, 0.8445, 0.792], ["O", 0.9019, 0.0363, 0.4084], ["O", 0.3024, 0.7242, 0.8324], ["O", 0.2065, 0.957, 0.4136], ["Y", 0.5685, 0.3317, 0.348], ["O", 0.0736, 0.9177, 0.5294], ["O", 0.9279, 0.2769, 0.4344], ["O", 0.1621, 0.8545, 0.2981], ["Ta", 0.5818, 0.2911, 0.5112], ["Y", 0.5278, 0.2871, 0.661], ["O", 0.4497, 0.4202, 0.659], ["O", 0.0301, 0.5123, 0.5247], ["O", 0.2362, 0.447, 0.2268], ["Y", 0.0169, 0.919, 0.4388], ["Y", 0.6762, 0.1178, 0.7436], ["O", 0.9285, 0.0647, 0.2396], ["Y", 0.1532, 0.0304, 0.6997], ["Y", 0.0955, 0.2498, 0.3864], ["Ta", 0.5445, 0.6486, 0.3515], ["O", 0.3874, 0.1624, 0.505], ["Y", 0.9294, 0.469, 0.4443], ["Y", 0.679, 0.0836, 0.5735], ["O", 0.3228, 0.1124, 0.6393], ["O", 0.803, 0.4376, 0.365], ["O", 0.8313, 0.256, 0.7984], ["Ta", 0.7122, 0.9034, 0.6742], ["Y", 0.227, 0.1566, 0.8327], ["O", 0.7537, 0.0102, 0.5007], ["O", 0.0894, 0.1091, 0.3249], ["O", 0.995, 0.5407, 0.2727], ["Y", 0.9692, 0.1807, 0.5046], ["H", 0.3864, 0.2198, 0.2304], ["H", 0.3726, 0.8212, 0.2251], ["H", 0.867, 0.042, 0.2094], ["H", 0.229, 0.8405, 0.2788], ["H", 0.3922, 0.1188, 0.914], ["H", 0.7218, 0.7351, 0.8978], ["H", 0.0762, 0.2545, 0.8962], ["H", 0.4346, 0.497, 0.9266]]}, "structure_after_r2scan": {"lattice_angstrom": [[11.46, 0.0, 0.0], [-5.73, 9.924, 0.0], [0.0, 0.0, 24.321]], "sites_fractional": [["Mo", 0.1556, 0.7153, 0.0638], ["Se", 0.8225, 0.3813, 0.9964], ["Se", 0.8239, 0.3834, 0.1338], ["Mo", 0.3227, 0.0491, 0.0653], ["Se", 0.9884, 0.7152, 0.9959], ["Se", 0.9896, 0.7142, 0.1332], ["Mo", 0.1556, 0.2134, 0.0666], ["Se", 0.8218, 0.8819, 0.997], ["Se", 0.8209, 0.8778, 0.1332], ["Mo", 0.3223, 0.5486, 0.0655], ["Se", 0.9889, 0.2144, 0.9981], ["Se", 0.9903, 0.2199, 0.133], ["Mo", 0.4898, 0.8815, 0.0658], ["Se", 0.1573, 0.5488, 0.9957], ["Se", 0.1573, 0.5517, 0.1333], ["Mo", 0.4917, 0.3816, 0.0649], ["Se", 0.1553, 0.0486, 0.9972], ["Se", 0.1548, 0.0458, 0.1345], ["Mo", 0.6546, 0.7134, 0.0649], ["Se", 0.3199, 0.3777, 0.9994], ["Se", 0.3265, 0.3832, 0.1335], ["Mo", 0.822, 0.0474, 0.0661], ["Se", 0.4887, 0.7154, 0.9969], ["Se", 0.4887, 0.7136, 0.1341], ["Mo", 0.6578, 0.2147, 0.0658], ["Se", 0.3246, 0.8832, 0.9968], ["Se", 0.321, 0.8811, 0.1328], ["Mo", 0.8227, 0.5483, 0.0647], ["Se", 0.4918, 0.215, 0.9973], ["Se", 0.4905, 0.2152, 0.1337], ["Mo", 0.9888, 0.881, 0.0651], ["Se", 0.6565, 0.5483, 0.996], ["Se", 0.6568, 0.5481, 0.1336], ["Mo", 0.9907, 0.385, 0.0649], ["Se", 0.6566, 0.0476, 0.9974], ["Se", 0.6555, 0.0476, 0.135], ["O", 0.5917, 0.5202, 0.3229], ["O", 0.6433, 0.2344, 0.2808], ["Y", 0.0224, 0.2359, 0.6421], ["O", 0.3229, 0.1972, 0.2593], ["O", 0.2546, 0.4595, 0.4617], ["Y", 0.5803, 0.7997, 0.501], ["O", 0.313, 0.7614, 0.7084], ["Y", 0.5701, 0.582, 0.6065], ["Y", 0.8587, 0.3285, 0.3039], ["O", 0.6363, 0.2702, 0.7283], ["O", 0.1373, 0.2059, 0.7172], ["Y", 0.2572, 0.0603, 0.337], ["Y", 0.1931, 0.5536, 0.284], ["O", 0.4376, 0.6455, 0.5621], ["Y", 0.4045, 0.7964, 0.6238], ["O", 0.7207, 0.719, 0.5308], ["Y", 0.5529, 0.0225, 0.3012], ["O", 0.9994, 0.0389, 0.8158], ["O", 0.5157, 0.9745, 0.7913], ["O", 0.7557, 0.7485, 0.6537], ["O", 0.9555, 0.5868, 0.727], ["O", 0.6986, 0.8735, 0.7539], ["O", 0.9623, 0.8364, 0.716], ["Y", 0.9985, 0.2187, 0.7809], ["O", 0.7216, 0.7192, 0.8582], ["O", 0.1542, 0.2782, 0.5625], ["Y", 0.3962, 0.9774, 0.4555], ["Y", 0.3165, 0.4107, 0.7205], ["Y", 0.8998, 0.8485, 0.5843], ["O", 0.5774, 0.6505, 0.4271], ["O", 0.9067, 0.803, 0.3601], ["O", 0.8898, 0.2441, 0.5697], ["O", 0.6463, 0.8058, 0.3146], ["O", 0.515, 0.8743, 0.4238], ["O", 0.2108, 0.4495, 0.65], ["Y", 0.3592, 0.3363, 0.4616], ["O", 0.8538, 0.0867, 0.7021], ["O", 0.7255, 0.4922, 0.6442], ["O", 0.9446, 0.3779, 0.6642], ["O", 0.227, 0.0031, 0.7763], ["O", 0.7819, 0.9582, 0.6005], ["O", 0.9546, 0.6925, 0.6133], ["Ta", 0.8526, 0.6491, 0.6892], ["O", 0.1088, 0.5869, 0.382], ["O", 0.367, 0.5931, 0.3433], ["Y", 0.8667, 0.9551, 0.3237], ["O", 0.6324, 0.2491, 0.5844], ["O", 0.7381, 0.603, 0.7538], ["Y", 0.218, 0.499, 0.5591], ["O", 0.7551, 0.094, 0.3305], ["O", 0.3729, 0.8156, 0.2673], ["O", 0.6838, 0.42, 0.848], ["Y", 0.7943, 0.4178, 0.7828], ["O", 0.2622, 0.767, 0.4815], ["Y", 0.8634, 0.4255, 0.5945], ["O", 0.1333, 0.2929, 0.8643], ["O", 0.3711, 0.323, 0.794], ["O", 0.1485, 0.4393, 0.7663], ["Y", 0.9871, 0.6688, 0.3407], ["O", 0.143, 0.1547, 0.4678], ["Y", 0.2153, 0.1186, 0.5631], ["Y", 0.5687, 0.5056, 0.8233], ["Y", 0.0993, 0.7236, 0.5378], ["Y", 0.4695, 0.7727, 0.7604], ["O", 0.529, 0.421, 0.5365], ["O", 0.534, 0.7368, 0.6687], ["O", 0.4421, 0.5243, 0.8912], ["O", 0.7732, 0.4379, 0.5075], ["Y", 0.1272, 0.5627, 0.6952], ["Y", 0.3237, 0.9128, 0.82], ["Y", 0.2718, 0.52, 0.842], ["O", 0.5724, 0.3712, 0.438], ["O", 0.0464, 0.0407, 0.6208], ["O", 0.4657, 0.0886, 0.3636], ["O", 0.32, 0.0538, 0.8836], ["O", 0.4314, 0.5774, 0.7814], ["O", 0.9426, 0.6773, 0.4547], ["O", 0.065, 0.3337, 0.3136], ["Y", 0.2956, 0.6476, 0.4224], ["O", 0.6033, 0.9878, 0.6606], ["O", 0.6228, 0.1579, 0.4755], ["O", 0.4928, 0.9127, 0.5458], ["O", 0.1956, 0.6655, 0.6041], ["Y", 0.7301, 0.0754, 0.4202], ["Y", 0.1436, 0.2381, 0.2509], ["O", 0.331, 0.2757, 0.3778], ["Y", 0.7225, 0.5863, 0.4681], ["Y", 0.8513, 0.841, 0.7916], ["O", 0.9077, 0.0326, 0.4088], ["O", 0.3064, 0.7182, 0.8319], ["O", 0.2098, 0.9518, 0.4137], ["Y", 0.5723, 0.3254, 0.3487], ["O", 0.0751, 0.9102, 0.5287], ["O", 0.9345, 0.2726, 0.4352], ["O", 0.1585, 0.8483, 0.2991], ["Ta", 0.5857, 0.2876, 0.5107], ["Y", 0.5303, 0.2823, 0.6587], ["O", 0.457, 0.4188, 0.6607], ["O", 0.0329, 0.507, 0.5264], ["O", 0.2241, 0.4402, 0.2249], ["Y", 0.0205, 0.9146, 0.439], ["Y", 0.6791, 0.112, 0.7421], ["O", 0.9316, 0.0617, 0.2399], ["Y", 0.1525, 0.0279, 0.6971], ["Y", 0.102, 0.2438, 0.3871], ["Ta", 0.5494, 0.6436, 0.3497], ["O", 0.3917, 0.1561, 0.5048], ["Y", 0.9384, 0.4658, 0.4453], ["Y", 0.6806, 0.0789, 0.572], ["O", 0.3231, 0.1116, 0.6379], ["O", 0.8048, 0.4293, 0.3677], ["O", 0.8346, 0.2525, 0.7959], ["Ta", 0.7153, 0.8994, 0.6727], ["Y", 0.2241, 0.1475, 0.8326], ["O", 0.7581, 0.0058, 0.4998], ["O", 0.0914, 0.1009, 0.3252], ["O", 0.9937, 0.5345, 0.2751], ["Y", 0.9733, 0.1757, 0.5053], ["H", 0.3922, 0.2224, 0.232], ["H", 0.3772, 0.8133, 0.2277], ["H", 0.8637, 0.0468, 0.2133], ["H", 0.225, 0.8343, 0.2795], ["H", 0.3924, 0.1035, 0.9092], ["H", 0.6875, 0.7356, 0.8916], ["H", 0.0715, 0.2497, 0.8943], ["H", 0.4198, 0.4595, 0.9202]]}, "definitions": "The barrier for holes is the channel's valence edge less the insulator's, and that for electrons is the insulator's conduction edge less the channel's. By our own rule, the glass's valence edge passes over one filled level for every 20 anions, which in oxides usually puts it 0.2 to 0.7 eV under the highest, and with nitrogen can put it further. Its conduction edge passes over up to as many empty levels that are spread over fewer than ten atoms.", "run_times": ["r²SCAN and HSE06 on the channel in our DFT code, 2 runs (3 to 12 atoms): 10 to 58 s each on 16 vCPUs (AMD EPYC).", "melt, quench and vibrations of the glass with PET-MAD, 6 runs (99 atoms): 1,136 to 1,350 s each on 4 vCPUs (AMD EPYC, Intel Xeon).", "r²SCAN relaxation of the glass in our DFT code, 6 runs (99 atoms): 85 to 481 s each on 16 vCPUs (AMD EPYC, Intel Xeon).", "levels of the glass in our DFT code, once with HSE06 and twice with dielectric-dependent PBE0, 6 runs (99 atoms): 173 to 335 s each on 16 vCPUs (AMD EPYC).", "melt and quench of the film with PET-MAD, 16 runs (126 atoms): 772 to 1,404 s each on 4 vCPUs (AMD EPYC, Intel Xeon).", "relaxation of the sheet on the film with PET-MAD and D3, 16 runs (162 atoms): 324 to 1,175 s each on 4 vCPUs (AMD EPYC, Intel Xeon).", "r²SCAN+rVV10 relaxation of the stack in our DFT code, 16 runs (162 atoms): 83 to 150 s each on 16 vCPUs (AMD EPYC)."]}